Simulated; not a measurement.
{"material": "amorphous Si₀.₆Ba₀.₄O₁.₆ on GaN", "family": "amorphous insulators on GaN and silicon carbide", "design": {"channel": "GaN", "host": "Si", "guest": "Ba", "share": 0.4, "nitrogen": 0}, "what": "one cell of amorphous Si₀.₆Ba₀.₄O₁.₆", "formula": "Ba16O64Si24", "method": "Quenched from the melt with the learned potential PET-MAD, which also gave the vibrations, and relaxed with its cell in r²SCAN (our DFT code). The gap with vibrations is from one snapshot, so its difference from the gap at rest is noisy. A gap is at Γ. It passes over one filled level for every 20 anions, and up to as many empty ones that are spread over fewer than ten atoms. The optical permittivity is from r²SCAN in VASP.", "check_against_measurements": {"summary": "Barriers for holes were compared with 18 photoemission values from three groups, mostly of simple oxides on GaN. A change of insulator within one group's values was 0.63 eV off, against 1.03 eV for predicting no change, but among the metal oxides alone it was hardly better than predicting no change. Barriers for electrons failed the same check (1.6 eV off, no better than no change), and oxynitrides, the interface's own dipole and the other properties are unchecked.", "properties": {"barrier for holes": {"bar": "missed, with an error in a change of 0.63 eV, where 0.5 was allowed and predicting no change gives 1.03", "least_change_taken_as_resolved": "0.65 eV"}}, "failed": {"barrier for electrons": "an error in a change of 1.63 eV, against a bar of 0.50 and 1.60 for predicting no change"}}, "known_limit": "Against 12 measured cases on GaN and SiC, ten of this method's conduction edges were within about 0.8 eV, as often high as low. MgO's was about 3 eV too low, and that of an oxide of Al and Ti 1.5 eV too high. So a change in the barrier for electrons between insulators was no better than predicting none.", "caveats": ["By our own rule, a cell is partly crystallised if its cations' strongest Bragg peak is over half a perfect crystal's. Glassy ones have 0.15 to 0.4 of it, and some lie between.", "The hybrid's gaps of these glasses can miss those of real films by about 2 eV either way. Silica's is 9.9 eV against a measured 8.9 (Afanas'ev and Stesmans, 2000), and MgO's barriers on GaN are 2.3 eV for holes and 0.1 for electrons, against a measured 1.2 and 2.8 (Supardan and colleagues, 2019)."], "quench_ps": 13.8, "partly_crystallised": false, "density_g_cm3": 3.626, "optical_permittivity_zz": 2.537, "gap_ev": {"r2scan": 4.486, "hse06": 5.5, "dielectric_dependent_pbe0": 7.603, "dielectric_dependent_pbe0_with_vibrations": 7.499}, "cations": {"Ba": {"anions_around": 6.375, "median_bond_angstrom": 2.723}, "Si": {"anions_around": 4.0, "median_bond_angstrom": 1.646}}, "largest_force_left_ev_angstrom": 0.05, "structure_from_learned_potential": {"lattice_angstrom": [[12.244, 0.0, 0.0], [0.0, 12.244, 0.0], [0.0, 0.0, 12.244]], "sites_fractional": [["O", 0.1444, 0.516, 0.3604], ["O", 0.9209, 0.1815, 0.8187], ["Si", 0.7197, 0.6269, 0.8868], ["O", 0.6475, 0.5707, 0.7818], ["Ba", 0.1988, 0.1182, 0.4978], ["Si", 0.4597, 0.4069, 0.9898], ["O", 0.4735, 0.9006, 0.7088], ["O", 0.8553, 0.8072, 0.1074], ["Si", 0.4657, 0.8444, 0.2264], ["O", 0.5786, 0.0721, 0.6479], ["O", 0.6003, 0.1616, 0.1578], ["Si", 0.0668, 0.9282, 0.7067], ["Si", 0.4503, 0.0236, 0.6635], ["O", 0.9412, 0.9463, 0.6508], ["O", 0.9816, 0.154, 0.5766], ["Si", 0.4962, 0.1854, 0.087], ["Ba", 0.7288, 0.9476, 0.7889], ["O", 0.4417, 0.0776, 0.0272], ["Si", 0.2973, 0.8348, 0.042], ["O", 0.1593, 0.9473, 0.6188], ["Si", 0.9751, 0.0807, 0.8915], ["Si", 0.8164, 0.2569, 0.8553], ["Ba", 0.7585, 0.0018, 0.11], ["Ba", 0.1786, 0.801, 0.3157], ["O", 0.412, 0.8694, 0.9738], ["Si", 0.8765, 0.4362, 0.9135], ["O", 0.3861, 0.1016, 0.7411], ["O", 0.3978, 0.2339, 0.1681], ["Si", 0.7069, 0.6576, 0.6962], ["O", 0.3426, 0.8318, 0.1723], ["O", 0.1042, 0.9935, 0.3413], ["Si", 0.6613, 0.0935, 0.5429], ["O", 0.5201, 0.4077, 0.5016], ["Ba", 0.8829, 0.7658, 0.4957], ["O", 0.9507, 0.8483, 0.2994], ["O", 0.4101, 0.0058, 0.5338], ["Si", 0.0591, 0.5544, 0.4573], ["Ba", 0.5242, 0.2408, 0.3537], ["O", 0.7065, 0.1953, 0.8355], ["O", 0.9646, 0.4663, 0.1945], ["O", 0.5405, 0.4997, 0.0237], ["Ba", 0.199, 0.6768, 0.6577], ["Ba", 0.2414, 0.1263, 0.9265], ["O", 0.3016, 0.4373, 0.4692], ["Ba", 0.1335, 0.5341, 0.0612], ["O", 0.9153, 0.0606, 0.2405], ["O", 0.4156, 0.6984, 0.6698], ["Ba", 0.0315, 0.8282, 0.965], ["O", 0.7768, 0.0471, 0.5881], ["O", 0.2933, 0.3971, 0.2613], ["O", 0.067, 0.0215, 0.809], ["O", 0.2539, 0.5358, 0.8008], ["Si", 0.9749, 0.9828, 0.3251], ["Si", 0.3973, 0.3739, 0.5366], ["O", 0.6274, 0.7633, 0.6774], ["O", 0.5163, 0.8225, 0.5103], ["O", 0.0004, 0.4692, 0.9124], ["O", 0.5231, 0.7344, 0.2553], ["O", 0.2353, 0.3144, 0.8026], ["Si", 0.9113, 0.0473, 0.5649], ["O", 0.3759, 0.4073, 0.6652], ["O", 0.0709, 0.6872, 0.4648], ["O", 0.3845, 0.2441, 0.5156], ["Si", 0.2166, 0.4027, 0.3727], ["Ba", 0.0496, 0.3428, 0.7029], ["O", 0.759, 0.6173, 0.5865], ["O", 0.7653, 0.4703, 0.2973], ["O", 0.2075, 0.9267, 0.0276], ["O", 0.8828, 0.9922, 0.9231], ["O", 0.7942, 0.5357, 0.9483], ["Si", 0.5005, 0.7887, 0.6394], ["O", 0.3463, 0.4143, 0.0602], ["Ba", 0.001, 0.2471, 0.1727], ["Ba", 0.44, 0.6551, 0.8844], ["O", 0.0505, 0.719, 0.1596], ["Ba", 0.5329, 0.2646, 0.7489], ["O", 0.1466, 0.2949, 0.3851], ["Ba", 0.657, 0.6134, 0.1588], ["O", 0.0777, 0.5035, 0.5758], ["O", 0.9129, 0.9864, 0.4456], ["O", 0.9355, 0.5218, 0.412], ["Si", 0.8867, 0.5195, 0.2839], ["O", 0.6468, 0.6988, 0.9631], ["O", 0.4402, 0.9243, 0.3347], ["Si", 0.9303, 0.7558, 0.1997], ["O", 0.8375, 0.3786, 0.7919], ["O", 0.503, 0.2791, 0.9906], ["O", 0.8433, 0.3183, 0.9758], ["O", 0.537, 0.9199, 0.1413], ["Si", 0.3005, 0.3258, 0.1504], ["O", 0.2622, 0.7147, 0.004], ["O", 0.6055, 0.0156, 0.4453], ["Ba", 0.7297, 0.4271, 0.499], ["O", 0.423, 0.4214, 0.8618], ["O", 0.8662, 0.6554, 0.2637], ["Si", 0.3097, 0.4198, 0.7824], ["O", 0.0654, 0.8081, 0.7592], ["O", 0.1911, 0.2786, 0.1029], ["O", 0.7922, 0.7006, 0.7947], ["Si", 0.5035, 0.9575, 0.0159], ["O", 0.039, 0.1301, 0.9923], ["O", 0.6115, 0.9687, 0.9484], ["Si", 0.4946, 0.9393, 0.4532], ["O", 0.6689, 0.2164, 0.5071]]}, "structure_after_r2scan": {"lattice_angstrom": [[12.267, -0.36, -0.148], [-0.36, 11.885, -0.656], [-0.148, -0.656, 12.286]], "sites_fractional": [["O", 0.1679, 0.5037, 0.3664], ["O", 0.923, 0.1839, 0.8407], ["Si", 0.7035, 0.6415, 0.8924], ["O", 0.6464, 0.5758, 0.772], ["Ba", 0.2015, 0.1367, 0.5425], ["Si", 0.4469, 0.3814, 0.9814], ["O", 0.5042, 0.9278, 0.6961], ["O", 0.8598, 0.8036, 0.1004], ["Si", 0.4532, 0.8217, 0.2076], ["O", 0.5759, 0.1169, 0.633], ["O", 0.5913, 0.1681, 0.1569], ["Si", 0.0491, 0.932, 0.7099], ["Si", 0.459, 0.0444, 0.6544], ["O", 0.9302, 0.9672, 0.6553], ["O", 0.9755, 0.1768, 0.5855], ["Si", 0.4851, 0.173, 0.0844], ["Ba", 0.7251, 0.977, 0.7932], ["O", 0.4333, 0.0507, 0.0276], ["Si", 0.2868, 0.8154, 0.0175], ["O", 0.1502, 0.9527, 0.6361], ["Si", 0.9799, 0.0906, 0.9148], ["Si", 0.8202, 0.2602, 0.8713], ["Ba", 0.7569, 0.9924, 0.1204], ["Ba", 0.1844, 0.8177, 0.3142], ["O", 0.4082, 0.8398, 0.9591], ["Si", 0.8664, 0.46, 0.9125], ["O", 0.3845, 0.1126, 0.7336], ["O", 0.3857, 0.2233, 0.1636], ["Si", 0.7121, 0.6701, 0.7018], ["O", 0.3291, 0.816, 0.15], ["O", 0.1042, 0.0064, 0.3604], ["Si", 0.6626, 0.1049, 0.5325], ["O", 0.5371, 0.4188, 0.5435], ["Ba", 0.9136, 0.7661, 0.5093], ["O", 0.9536, 0.8441, 0.3016], ["O", 0.4098, 0.9999, 0.5273], ["Si", 0.0735, 0.5588, 0.445], ["Ba", 0.5052, 0.2194, 0.3555], ["O", 0.7067, 0.1927, 0.8541], ["O", 0.9696, 0.4514, 0.185], ["O", 0.5426, 0.4587, 0.9403], ["Ba", 0.1972, 0.6809, 0.6677], ["Ba", 0.2541, 0.1116, 0.9026], ["O", 0.3151, 0.4516, 0.5108], ["Ba", 0.1301, 0.525, 0.0568], ["O", 0.9207, 0.0598, 0.2531], ["O", 0.4142, 0.715, 0.676], ["Ba", 0.0088, 0.806, 0.9465], ["O", 0.771, 0.065, 0.5911], ["O", 0.3468, 0.3946, 0.3055], ["O", 0.0573, 0.0142, 0.828], ["O", 0.2248, 0.5018, 0.7786], ["Si", 0.9755, 0.9851, 0.3358], ["Si", 0.4117, 0.3808, 0.564], ["O", 0.6315, 0.766, 0.6698], ["O", 0.5085, 0.809, 0.5045], ["O", 0.9844, 0.5145, 0.8992], ["O", 0.503, 0.7065, 0.2225], ["O", 0.2059, 0.2753, 0.7417], ["Si", 0.904, 0.0623, 0.5707], ["O", 0.3947, 0.3994, 0.7], ["O", 0.1014, 0.6951, 0.46], ["O", 0.3883, 0.2498, 0.5195], ["Si", 0.2469, 0.403, 0.3967], ["Ba", 0.0308, 0.3745, 0.7004], ["O", 0.7819, 0.6251, 0.6028], ["O", 0.7668, 0.461, 0.2836], ["O", 0.2049, 0.9099, 0.9985], ["O", 0.8833, 0.0049, 0.9483], ["O", 0.7782, 0.5531, 0.9481], ["Si", 0.5065, 0.7971, 0.637], ["O", 0.4166, 0.4271, 0.1075], ["Ba", 0.042, 0.2438, 0.2095], ["Ba", 0.4276, 0.6266, 0.8627], ["O", 0.0518, 0.7192, 0.1499], ["Ba", 0.5895, 0.3284, 0.7538], ["O", 0.1765, 0.2869, 0.3918], ["Ba", 0.6379, 0.5739, 0.1437], ["O", 0.0693, 0.5145, 0.5628], ["O", 0.9081, 0.988, 0.4517], ["O", 0.9476, 0.537, 0.391], ["Si", 0.8882, 0.5146, 0.265], ["O", 0.6193, 0.6928, 0.9736], ["O", 0.4316, 0.8967, 0.3286], ["Si", 0.9319, 0.752, 0.1896], ["O", 0.8239, 0.3743, 0.7961], ["O", 0.4806, 0.2508, 0.9817], ["O", 0.8485, 0.3495, 0.9831], ["O", 0.5294, 0.9053, 0.1389], ["Si", 0.3317, 0.3483, 0.1762], ["O", 0.2465, 0.6894, 0.969], ["O", 0.6031, 0.0034, 0.4424], ["Ba", 0.7408, 0.4334, 0.4811], ["O", 0.3384, 0.3779, 0.9012], ["O", 0.8626, 0.6444, 0.235], ["Si", 0.2841, 0.3857, 0.7757], ["O", 0.0264, 0.8008, 0.7288], ["O", 0.2121, 0.3455, 0.1284], ["O", 0.7779, 0.7278, 0.8186], ["Si", 0.5013, 0.9349, 0.0128], ["O", 0.0615, 0.1541, 0.0053], ["O", 0.6111, 0.9514, 0.9525], ["Si", 0.4897, 0.9233, 0.4482], ["O", 0.6826, 0.2184, 0.4788]]}, "run_times": ["r²SCAN and HSE06 on the channel's crystal in our DFT code (4 atoms): 11 s on 16 vCPUs (Intel Xeon).", "melt, quench and vibrations of the glass with PET-MAD, 6 runs (104 atoms): 977 to 2,021 s each on 4 vCPUs (AMD EPYC, Intel Xeon).", "r²SCAN relaxation of the glass in our DFT code, 6 runs (104 atoms): 149 to 1,485 s each on 16 vCPUs (AMD EPYC, Intel Xeon).", "levels of the glass in our DFT code, once with HSE06 and twice with dielectric-dependent PBE0, 6 runs (104 atoms): 160 to 282 s each on 16 vCPUs (AMD EPYC).", "melt and quench of the insulator on the channel with PET-MAD, 10 runs (289 atoms): 1,149 to 2,038 s each on 16 vCPUs (AMD EPYC).", "r²SCAN relaxation of the stack in our DFT code, 10 runs (379 atoms): 399 to 602 s each on 16 vCPUs (AMD EPYC)."]}